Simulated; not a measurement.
{"formula": "InAl3P4", "space_group": "P-43m", "property": "a dopant's or impurity's charge states, levels and formation energy", "of": {"defect": "interstitial Cr"}, "series": ["Guests between the atoms in InAl3P4 (P-43m)", "Cr between the atoms in different crystals"], "results": {"r²SCAN": {"method": {"name": "r²SCAN supercell at one k-point, searched from several starting structures in PBEsol, corrected for its size, and set against HSE06's band edges, with the energies of the states that are stable or nearly so from a larger supercell of 96 atoms", "program": "VASP 6.6.1 for the supercells and the alignment of the band edges, and our DFT code for the host's permittivities, gap in HSE06 and competing phases, with our own scripts for the search, the relaxations and the size correction", "known_error": "As it's run here, against 10 measured levels of interstitials (all in Si or Ge), this method was 0.08 eV off on average, or 7% of the gap (18% at worst), where guessing mid-gap is 27% off. Any that it didn't find in the gap (2) count as at its edge. That passed our mark. The tests of the method as it's run here weren't blind: the calculation, and our rules for which values count, were refined after results on those cases had been seen, though nothing was fitted to them. Formation energies were checked only for 8 interstitial 3d metals in Si, and were 0.43 eV (16%) from measured ones on average, and mostly too low.", "formation_energies": "They are VASP's, all raised by 0.03 eV, which is our DFT code's difference from it on single points at a charge of +1, each with its own elements. That is because VASP's PAW files here are lighter."}, "values": {"host_band_gap_in_HSE06_eV": 2.4, "stable_charges": [2, 1, 0], "further_charges_may_be_stable": true, "transition_levels": [{"charges": "+2/+1", "above_valence_band_eV": 0.34, "below_conduction_band_eV": 2.06}, {"charges": "+1/0", "above_valence_band_eV": 2.35, "below_conduction_band_eV": 0.05}], "formation_energy_with_fermi_level_at_valence_band_top_eV": {"+4": 1.04, "+3": 0.3, "+2": 0.23, "+1": 0.57, "0": 2.92}, "formation_energy_with_fermi_level_in_mid_gap_eV": 1.78, "growth_for_these_energies": {"favours_the_defect": "most", "chemical_potentials_from_elements_at_0_K_eV": {"Cr": -0.4}, "in_equilibrium_with": ["the phases into which the crystal would decompose, in its place", "elemental In", "solid InP from the Materials Project", "solid CrP from the Materials Project"]}, "unpaired_electrons": {"+2": 4, "+1": 5, "0": 4}, "capture_of_a_carrier": {"charge_before": 2, "captures": "electron", "zero_phonon_line_eV": 2.06, "relaxation_energy_eV": 0.23, "mean_phonon_energy_meV": null, "huang_rhys_factor": null, "classical_barrier_to_nonradiative_capture_eV": null, "emission_peak_if_radiative_eV": 1.82, "emission_width_at_300_K_eV": 0.28}}, "bader_charges": {"method": "Bader's partition of r²SCAN's density in our DFT code, on VASP's structures and spins, in units of e. They are usually much smaller than formal charges.", "by_the_cell's_charge": {"+2": {"guest": 0.93, "nearest_neighbours": [{"element": "Al", "count": 2, "mean_charge": 2.19, "in_the_perfect_crystal": 2.2}, {"element": "P", "count": 4, "mean_charge": -1.89, "in_the_perfect_crystal": -1.89}]}, "+1": {"guest": 0.77, "nearest_neighbours": [{"element": "In", "count": 2, "mean_charge": 0.92, "in_the_perfect_crystal": 0.95}, {"element": "Al", "count": 4, "mean_charge": 2.2, "in_the_perfect_crystal": 2.2}, {"element": "P", "count": 4, "mean_charge": -1.93, "in_the_perfect_crystal": -1.89}]}, "0": {"guest": 0.7, "nearest_neighbours": [{"element": "In", "count": 2, "mean_charge": 0.89, "in_the_perfect_crystal": 0.95}, {"element": "Al", "count": 4, "mean_charge": 2.19, "in_the_perfect_crystal": 2.2}, {"element": "P", "count": 4, "mean_charge": -1.98, "in_the_perfect_crystal": -1.89}]}}}, "second_code": {"method": "Our DFT code repeated the stable states in r²SCAN as single points on VASP's structures and spins, with its own PAW files and its own energies of the elements. It then searched each for a lower electronic state, with the spin free and the atoms held. The structures, the band edges, any change in a larger supercell and any hydrogen-like estimate are taken from the first calculation, so those aren't checked.", "levels_above_valence_band": {"(+2/+1)": {"VASP_eV": 0.34, "dft_eV": 0.37, "difference_as_percent_of_the_gap": 1.1}, "(+1/0)": {"VASP_eV": 2.35, "dft_eV": 2.35, "difference_as_percent_of_the_gap": 0.0}}, "formation_energy_from_the_elements_in_mid_gap": {"VASP_eV": 1.35, "dft_eV": 1.38, "difference_as_percent": 2.1}, "search_by_charge": {"+2": "It found no state more than 0.05 eV lower.", "+1": "It found no state more than 0.05 eV lower.", "0": "It found no state more than 0.05 eV lower."}}}, "HSE06": {"method": {"name": "HSE06 supercell at one k-point, with the atoms relaxed from where r²SCAN left them after a search in PBEsol, and corrected for its size, with r²SCAN's changes of energy in a larger supercell of 96 atoms", "program": "Our DFT code, after the semilocal runs in VASP 6.6.1, with our own scripts for the search, the relaxations and the size correction", "known_error": "As it's run here, against 9 measured levels of interstitials (all in Si or Ge), this method was 0.13 eV off on average, or 12% of the gap (28% at worst), where guessing mid-gap is 26% off. Any that it didn't find in the gap (2) count as at its edge. That missed our pass mark, since it lacked over a fifth of the levels. It gave no value for 1 more. The tests of the method as it's run here weren't blind: the calculation, and our rules for which values count, were refined after results on those cases had been seen, though nothing was fitted to them."}, "values": {"host_band_gap_eV": 2.4, "stable_charges": [2, 1, 0], "transition_levels": [{"charges": "+2/+1", "above_valence_band_eV": 0.23, "below_conduction_band_eV": 2.17}, {"charges": "+1/0", "above_valence_band_eV": 2.34, "below_conduction_band_eV": 0.06, "doubt": "One of its states may have a widely spread carrier, so it is less sure"}], "capture_of_a_carrier": {"charge_before": 2, "captures": "electron", "zero_phonon_line_eV": 2.17, "relaxation_energy_eV": 0.27, "mean_phonon_energy_meV": null, "huang_rhys_factor": null, "classical_barrier_to_nonradiative_capture_eV": null, "emission_peak_if_radiative_eV": 1.9, "emission_width_at_300_K_eV": 0.3}}}, "DD-RSH-CAM": {"method": {"name": "DD-RSH-CAM supercell at one k-point, with the atoms relaxed from where r²SCAN left them after a search in PBEsol, and corrected for its size, with r²SCAN's changes of energy in a larger supercell of 96 atoms", "program": "Our DFT code, after the semilocal runs in VASP 6.6.1, with our own scripts for the search, the relaxations and the size correction", "known_error": "As it's run here, against 9 measured levels of interstitials (all in Si or Ge), this method was 0.23 eV off on average, or 20% of the gap (54% at worst), and mostly too high, where guessing mid-gap is 26% off. Any that it didn't find in the gap (2) count as at its edge. That missed our pass mark, since it lacked over a fifth of the levels. It gave no value for 1 more. The tests of the method as it's run here weren't blind: the calculation, and our rules for which values count, were refined after results on those cases had been seen, though nothing was fitted to them."}, "values": {"stable_charges": null, "transition_levels": null}}}, "agreement": "The functionals r²SCAN and HSE06 agree that this defect can turn positive (a donor level), and that it is stable at a charge of +2, +1 and 0. A level counts here however deep it is, and needn't dope the crystal. Further charges may be stable in r²SCAN. The defect has no settled list of charges in DD-RSH-CAM. Of the levels that can be compared, (+2/+1) differs most: r²SCAN and HSE06 put it 14% and 10% of the way up their gaps, and differ by 4% of the gap. Levels that aren't settled in DD-RSH-CAM are left out of this comparison, and may differ more. These results aren't independent: the hybrids start from r²SCAN's structures and spins, or from each other's, and try no other charge, and r²SCAN takes HSE06's band edges.", "formation_energy_from_the_elements_in_mid_gap": {"about": "The guest comes from its element at 0 K, and any atom that it replaces returns to its own, so no compound limits their chemical potentials. The Fermi level is in the middle of HSE06's gap, and each method has its own lowest charge there. The elements have r²SCAN's structures and magnetic orders in each method, but for weak moments and moves worth under 0.05 eV, and any change that r²SCAN found in a larger supercell is added in each. Unless it's noted otherwise, the r²SCAN and rev-vdW-DF2 values are VASP's, shifted by our DFT code's difference from it on single points in r²SCAN. The HSE06 value comes from the same code and supercells as its levels, with no dispersion forces. The rev-vdW-DF2 value comes from single points in VASP on r²SCAN's structures and spins, at each charge within 0.5 eV of the lowest in r²SCAN. HSE06's and rev-vdW-DF2's formation energies haven't been checked against measurements. HSE06's value rests on elemental Cr, and a hybrid is poorly suited to a magnetic metal.", "r²SCAN": {"program": "VASP, shifted towards our DFT code", "charge": 1, "energy_eV": 1.38}, "HSE06": {"program": "our DFT code", "charge": 1, "energy_eV": 1.05, "by_charge_with_fermi_level_at_valence_band_top_eV": {"+2": -0.38, "+1": -0.15, "0": 2.19}}, "rev-vdW-DF2": {"program": "VASP, shifted towards our DFT code", "charge": 1, "energy_eV": 1.86}, "agreement": {"on_the_sign": "they agree", "spread_eV": 0.81, "spread_as_percent_of_the_mean_size": 57}}, "explaining_quantities": {"about": "These are for the first supercell, and the charges that came out stable, except those whose energy is only an estimate. Each functional relaxes from the last one's structure, and stops once it's predicted to gain under 8 meV more (16 in r²SCAN, after its first step), so distances may be a few hundredths of an Å off its own minimum, or still the last one's. One k-point can split bonds that should be equal, by as much as 6% for a soft centre in a narrow gap, and so a splitting of that size doesn't show a real distortion. A guest's move off its site may be false too. Orbitals are Kohn–Sham ones at the supercell's one k-point, which misses the band edges, and count from that functional's own valence-band top with no correction for the cell's charge, so they aren't transition levels. The nearest atoms needn't all be bonded.", "host_band_edges_on_r²SCAN's_structure_with_the_mean_potentials_aligned": {"r²SCAN": {"valence_band_top_eV": 0.0, "conduction_band_bottom_eV": 2.06}, "HSE06": {"valence_band_top_eV": -0.28, "conduction_band_bottom_eV": 2.12}}, "host_static_permittivity_in_r²SCAN_principal_values": [10.2, 10.2, 10.2], "r²SCAN": {"moments_and_shares": "within VASP's atomic spheres", "by_charge": {"+2": {"nearest_atoms_Å": {"P": [2.36, 2.36, 2.37, 2.37], "Al": [2.85, 2.86, 2.89, 2.91, 2.91, 2.92]}, "largest_move_of_a_host_atom_Å": 0.15, "the_cell's_moment_μB": 4, "moment_on_the_guest_μB": 3.03, "highest_filled_orbital": {"eV": 0.14, "percent_on_the_guest": 58}, "lowest_empty_orbital": {"eV": 0.47, "percent_on_the_guest": 65}}, "+1": {"no_atom_moved_in_this_functional": true, "nearest_atoms_Å": {"P": [2.46, 2.46, 2.47, 2.47], "Al": [2.85, 2.85, 2.85, 2.86], "In": [2.91, 2.92]}, "largest_move_of_a_host_atom_Å": 0.12, "the_cell's_moment_μB": 5, "moment_on_the_guest_μB": 3.47, "highest_filled_orbital": {"eV": 0.39, "percent_on_the_guest": 67}, "lowest_empty_orbital": {"eV": 2.08, "percent_on_the_guest": 35}}, "0": {"no_atom_moved_in_this_functional": true, "nearest_atoms_Å": {"P": [2.45, 2.45, 2.48, 2.48], "Al": [2.82, 2.82, 2.83, 2.86], "In": [2.89, 2.89]}, "largest_move_of_a_host_atom_Å": 0.1, "the_cell's_moment_μB": 4, "moment_on_the_guest_μB": 3.29, "highest_filled_orbital": {"eV": 1.99, "percent_on_the_guest": 36}, "lowest_empty_orbital": {"eV": 2.2, "percent_on_the_guest": 30}}}}, "HSE06": {"moments_and_shares": "Hirshfeld's and Voronoi's, in our DFT code", "by_charge": {"+2": {"nearest_atoms_Å": {"P": [2.37, 2.37, 2.39, 2.39], "Al": [2.86, 2.87, 2.89, 2.91, 2.91, 2.92]}, "largest_move_of_a_host_atom_Å": 0.15, "the_cell's_moment_μB": 4, "moment_on_the_guest_μB": 3.31, "highest_filled_orbital": {"eV": -0.19, "percent_on_the_guest": 25}, "lowest_empty_orbital": {"eV": 1.12, "percent_on_the_guest": 47}}, "+1": {"nearest_atoms_Å": {"P": [2.49, 2.49, 2.49, 2.49], "Al": [2.85, 2.85, 2.85, 2.86], "In": [2.91, 2.91]}, "largest_move_of_a_host_atom_Å": 0.12, "the_cell's_moment_μB": 5, "moment_on_the_guest_μB": 3.89, "highest_filled_orbital": {"eV": 0.13, "percent_on_the_guest": 38}, "lowest_empty_orbital": {"eV": 2.55, "percent_on_the_guest": 8}}, "0": {"nearest_atoms_Å": {"P": [2.47, 2.48, 2.49, 2.5], "Al": [2.83, 2.84, 2.84, 2.87], "In": [2.91, 2.91]}, "largest_move_of_a_host_atom_Å": 0.12, "the_cell's_moment_μB": 4, "moment_on_the_guest_μB": 3.75, "highest_filled_orbital": {"eV": 2.23, "percent_on_the_guest": 10}, "lowest_empty_orbital": {"eV": 2.64, "percent_on_the_guest": 7}}}}, "DD-RSH-CAM": {"moments_and_shares": "Hirshfeld's and Voronoi's, in our DFT code", "by_charge": {"+2": {"is_settled": false, "nearest_atoms_Å": {"P": [2.39, 2.4, 2.41, 2.41], "Al": [2.86, 2.87, 2.89, 2.91, 2.91, 2.92]}, "largest_move_of_a_host_atom_Å": 0.17, "the_cell's_moment_μB": 4, "moment_on_the_guest_μB": 3.45, "highest_filled_orbital": {"eV": -0.45, "percent_on_the_guest": 9}, "lowest_empty_orbital": {"eV": 1.77, "percent_on_the_guest": 48}}, "+1": {"is_settled": false, "nearest_atoms_Å": {"P": [2.5, 2.5, 2.5, 2.5], "Al": [2.85, 2.85, 2.86, 2.86], "In": [2.92, 2.92]}, "largest_move_of_a_host_atom_Å": 0.13, "the_cell's_moment_μB": 5, "moment_on_the_guest_μB": 4.05, "highest_filled_orbital": {"eV": -0.08, "percent_on_the_guest": 27}, "lowest_empty_orbital": {"eV": 2.77, "percent_on_the_guest": 5}}, "0": {"is_settled": false, "nearest_atoms_Å": {"P": [2.49, 2.49, 2.5, 2.51], "Al": [2.84, 2.85, 2.85, 2.87], "In": [2.92, 2.92]}, "largest_move_of_a_host_atom_Å": 0.13, "the_cell's_moment_μB": 4, "moment_on_the_guest_μB": 3.98, "highest_filled_orbital": {"eV": 2.23, "percent_on_the_guest": 6}, "lowest_empty_orbital": {"eV": 2.82, "percent_on_the_guest": 4}}}}}, "structure": {"host": {"relaxed_in": "r²SCAN", "relaxed_by": "our DFT code", "cell": {"a": 5.579}, "sites": [["In", "1a", 0, 0, 0], ["Al", "3c", 0, 0.5, 0.5], ["P", "4e", 0.261, 0.261, 0.261]], "starting_structure": "an ordered model of a disordered alloy, made by putting other elements into a structure from the Materials Project or the Crystallography Open Database and relaxing it with the learned potential PET-OMat"}, "defect_in_r²SCAN": {"supercell_vectors_Å": [[-5.579, -5.579, 5.579], [-5.579, 5.579, 5.579], [-5.579, 0.0, -11.159]], "the_16_nearest_atoms_from_the_guest_by_charge_Å": {"+2": [["P", -1.37, -1.34, -1.36], ["P", 1.39, 1.35, -1.36], ["P", -1.37, 1.34, 1.39], ["P", 1.38, -1.34, 1.4], ["Al", 0.0, -2.85, 0.01], ["Al", 0.0, 2.86, 0.01], ["Al", 0.0, 0.01, -2.89], ["Al", -2.91, 0.0, 0.0], ["Al", 2.91, 0.01, 0.02], ["Al", 0.0, 0.01, 2.92], ["P", -1.35, 4.25, -1.33], ["P", 1.35, 4.25, 1.36], ["P", 1.33, -4.27, -1.32], ["P", -1.35, 1.36, -4.25], ["P", 1.35, -1.34, -4.26], ["P", -1.32, -4.27, 1.35]], "+1": [["P", -1.35, -1.46, -1.46], ["P", 1.34, -1.46, 1.46], ["P", 1.34, 1.47, -1.46], ["P", -1.35, 1.46, 1.46], ["Al", -0.01, 0.01, -2.85], ["Al", 0.0, -2.85, 0.0], ["Al", 0.0, 0.01, 2.85], ["Al", 0.0, 2.86, 0.0], ["In", 2.91, 0.0, 0.0], ["In", -2.92, 0.0, 0.0], ["P", 1.33, -1.46, -4.13], ["P", -1.35, 1.47, -4.13], ["P", 1.33, -4.14, -1.46], ["P", -1.35, 4.13, -1.46], ["P", 1.34, 1.47, 4.13], ["P", -1.33, -1.46, 4.14]], "0": [["P", -1.34, -1.46, -1.44], ["P", 1.33, -1.46, 1.45], ["P", 1.35, 1.47, -1.47], ["P", -1.35, 1.47, 1.48], ["Al", 0.0, 2.82, 0.0], ["Al", -0.03, 0.03, -2.82], ["Al", 0.02, 0.03, 2.83], ["Al", -0.01, -2.86, 0.0], ["In", 2.89, 0.02, 0.0], ["In", -2.89, 0.03, 0.0], ["P", 1.32, -1.44, -4.12], ["P", -1.32, -1.44, 4.12], ["P", 1.34, 4.14, 1.45], ["P", -1.35, 4.14, -1.45], ["P", 1.33, -4.14, -1.46], ["P", -1.36, 1.49, -4.12]]}}}, "notes": {"on all the methods": ["Charges from +6 to −2 were calculated, in a supercell of 48 atoms whose images lie 9.7 Å apart. There, at one mean-value k-point, away from Γ, VASP relaxed 201 defect structures with PBEsol, and then, with r²SCAN, the best at each charge that the defect held. A relaxation stops, often at its first step in the second functional, once it is predicted to gain under 4 meV more in the first or 8 meV in the second (16 after its first step), and that gain is counted. One that runs out of steps may have up to 50 meV left. The size correction (after Kumagai and Oba) uses a static permittivity of 10.2. Of the structures in PBEsol, 120 began from random places, at charges of +3, +2, +1, 0 and −1. An earlier best structure at each such charge was also relaxed further in PBEsol, towards a tolerance of 0.2 meV. Where PBEsol left other forms near the best there, the lowest few were relaxed in r²SCAN too. Last, four in PBEsol began from the best structure of a nearby charge. That stage, with its finds carried to nearby charges, lowered the first supercell's own state by 0.09 eV at +2.", "Only its likeliest places and some random ones were calculated, so a lower one may have been missed.", "A guest that takes a host atom's site, and leaves that atom between the others, can count as this defect too, but the search often misses such forms. The values aren't compared with those of the two as separate defects, which may cost less.", "Every value leaves out spin–orbit coupling, which in r²SCAN narrows the host's gap by 0.04 eV (2%).", "The host was relaxed with its symmetry kept. On a coarser k-mesh that both codes took, VASP's gap with the supercell's PAW files differs from our DFT code's in HSE06 by +0.001 eV (+0.1%), and in DD-RSH-CAM by +0.004 eV (+0.1%).", "DD-RSH-CAM's share of exact exchange comes from the electronic permittivity in r²SCAN, and wasn't made self-consistent. Fitted to the screening in the random-phase approximation on r²SCAN's bands, its inverse range is 1.23 Å⁻¹.", "The search can still miss a lower structure. In 91 settled defects of a random sample, twelve further random starting structures at each charge that they held lowered the least energy at some Fermi level by over 0.1 eV in 11, in r²SCAN's first supercell. The median of those falls was 0.4 eV (17% of the gap), and the largest 1.9 eV. Counting unstable charges too, 27 of 424 states fell by over 0.1 eV. This record's search had one more round than was tested there, and how often that still misses a structure wasn't measured.", "At a charge of +2, the search's last stage replaced its earlier state, for a gain of under 0.5 eV. That earlier state could still be the lower in a larger supercell or a hybrid.", "To scale any error here, 0.1 eV is 4.2% of this crystal's gap in HSE06. The tests and other runs of ours that the methods' notes cite mostly used earlier builds of the programs."], "on r²SCAN": ["Aligned by the mean electrostatic potential, HSE06's valence-band top lies 0.28 eV below r²SCAN's, and its conduction-band bottom 0.06 eV above r²SCAN's, whose gap is 2.06 eV with the supercell's settings. Unless it is said below, a deep level stays put while those edges move, so its depth changes by that edge's shift.", "With r²SCAN, VASP also relaxed the states that are stable or nearly so in a larger supercell, of 96 atoms whose images lie 13.7 Å apart, and corrected them likewise. That changed their energies by −0.18 eV at +3, −0.12 eV at +2, −0.03 eV at +1, +0.06 eV at 0 and +0.08 eV at −1. The results include those changes, while the structures and the relaxation that follows a capture are the first cell's. Any other charge takes the change of the nearest one that was repeated. Counting from the valence-band top, the first cell alone gave (+2/+1) at 0.25 eV; (+1/0) at 2.26 eV.", "At a charge of 0 the electron has a wide orbital made of the band's own states, so that electron's energy is counted from the conduction-band bottom, and moves with it from r²SCAN to HSE06.", "At a charge of +2, with four unpaired electrons and 96% of the atoms' spin on one Cr, it has 4 P at 2.37 Å and 2 Al at 2.86 Å. At a charge of +1, with five unpaired electrons and 94% of the atoms' spin on one Cr, it has 4 P at 2.47 Å, 4 Al at 2.85 Å and 2 In at 2.91 Å. At a charge of 0, with four unpaired electrons and 93% of the atoms' spin on one Cr, it has 4 P at 2.45 to 2.48 Å, 4 Al at 2.82 to 2.86 Å and 2 In at 2.89 Å.", "These energies put the crystal 12 meV per atom above its competing phases of other formulas, which is within the functional's error, so it is taken as level with them, which narrows the chemical potentials' range or fixes them. From its element at 0 K, whatever else that would form, it costs 0.40 eV less.", "At a charge of +2 the defect can capture an electron from the conduction-band bottom, which frees 2.06 eV. The atoms then rearrange, by 28.2 amu^½ Å in mass-weighted distance, and give 0.23 eV to phonons, so the emission peaks at 1.82 eV. Of that relaxation, 0.04 eV is the correction for the cell's size, mostly for the ions' polarisation beyond it. The motion and its forces are only those within the cell. An atom moves by 1.5 Å or more, even to the nearest copy of the final structure. Any error in HSE06's gap passes into these energies. One pair of parabolas doesn't describe so long a move, so the phonons' energy, the Huang–Rhys factor and the barrier can't be trusted. This isn't the light of a transition within Cr's own d or f shells, which wasn't calculated. In our tests of an earlier version of this method in GaN, emission peaks were 0.15 to 0.9 eV too low, or 4 to 26% of its gap.", "Where Cr has a partly filled d or f shell, its levels are less sure, since r²SCAN misplaces such a shell. At a charge of −2 a state with four unpaired electrons lay lowest in PBEsol, but had some of its charge in a band. So the one that was kept, with two unpaired electrons, may be an excited state, and that charge more stable than it seems.", "With the Fermi level at the valence-band top, the formation energy is 5.59 eV at a charge of −1 and 8.86 eV at −2. By these runs those charges are never stable, and in a larger cell the defect may not keep them.", "No formation energy is given at a charge of +6, where the spin that lay lowest in PBEsol had some of its charge in a band, so that the one that was kept may be an excited state.", "The size correction reaches 3.4 eV in the first supercell, so the energy at a charge of +4 and +3 is less sure. HSE06 often makes so wide a gap too narrow, by a few tenths of an eV or, in the widest, by over 2 eV, so levels may lie further from one edge or both than is given, and one just inside the true gap may be missed. The edges' error also passes into the formation energies of charged states, and of those with a shallow or localised carrier.", "The chemical potentials rest on energies at 0 K in r²SCAN, by our DFT code, of the elements, the host and any competing phases, each relaxed within its symmetry and searched for lower magnetic states in small cells. Those phases were picked from lists of known and predicted crystals by earlier calculations and learned potentials' estimates, so one may have been missed. Unmeasured cells that seem to be only the host with a little of the guest weren't counted.", "Only the nearest neighbours are listed, so longer bonds may be left out."], "on HSE06": ["Our DFT code then relaxed the perfect cell and ten of the defect's structures in HSE06, on the same lattice. The perfect cell's atoms moved by up to 0.01 Å, which gained 0.00 eV, and the defect's structures were given the same moves beforehand. The valence-band top and the gap of 2.40 eV are HSE06's by our DFT code for the crystal's own cell, whose atoms were relaxed likewise, but on a k-mesh and with its symmetry kept. That hardly changed the gap.", "A carrier is widely spread in the hybrid. Such an electron's level is less sure, and for interstitial 3d metals in Si has come out too shallow.", "At each structure's end our DFT code searched for a lower electronic state, with the net spin free. The atoms were held in that search, so it can miss a state that is lower only once they have moved. At a charge of +6 it found a state 0.07 eV lower, with a net moment of 2.0 μB, which isn't counted, since a carrier is in a band or a wide orbital there, which gains too much by exchange with itself in so small a cell. At a charge of −2 it found a state 0.15 eV lower, with a net moment of 4.0 μB, which isn't counted, since a carrier is in a band or a wide orbital there, which gains too much by exchange with itself in so small a cell.", "With r²SCAN, VASP also relaxed the states that are stable or nearly so in a larger supercell, of 96 atoms whose images lie 13.7 Å apart, and corrected them likewise. That changed their energies by −0.18 eV at +3, −0.12 eV at +2, −0.03 eV at +1, +0.06 eV at 0 and +0.08 eV at −1. HSE06 wasn't run in that cell, and its energies at those charges are given the same changes. Any other charge takes the change of the nearest one that was repeated.", "As the Fermi level rises through the gap, the defect's charge goes from +2 to +1, then 0. (+2/+1) lies 0.23 eV above the valence-band top and 2.17 eV below the conduction-band bottom. (+1/0) lies 2.34 eV above the valence-band top and 0.06 eV below the conduction-band bottom. No negative state was found to be stable in the gap (though the crossing (0/−1) lies only 0.23 eV inside the conduction band).", "Counting from the valence-band top, the study from r²SCAN's energies, in the same gap, has (+2/+1) at 0.34 eV; (+1/0) at 2.35 eV.", "At a charge of +2, with four unpaired electrons and 83% of the atoms' spin on one Cr, it has 4 P at 2.38 Å and 3 Al at 2.86 to 2.89 Å. At a charge of +1, with five unpaired electrons and 78% of the atoms' spin on one Cr, it has 4 P at 2.49 Å, 4 Al at 2.85 Å and 2 In at 2.91 Å. At a charge of 0, with four unpaired electrons and 81% of the atoms' spin on one Cr, it has 4 P at 2.47 to 2.50 Å, 4 Al at 2.83 to 2.87 Å and 2 In at 2.91 Å.", "The defect's own relaxation in HSE06 gained 0.08 eV at +6, 0.01 eV at +4, 0.01 eV at +3, 0.01 eV at +2, 0.01 eV at +1, 0.02 eV at 0, 0.01 eV at −1 and 0.02 eV at −2. At a charge of 0 a carrier has a wide orbital, which in so small a cell gains up to 0.13 eV too much by exchange with itself, so it may be bound that much less.", "At a charge of +2 the defect can capture an electron from the conduction-band bottom, which frees 2.17 eV. The atoms then rearrange, by 28.2 amu^½ Å in mass-weighted distance, and give 0.27 eV to phonons, so the emission peaks at 1.90 eV. Of that relaxation, 0.05 eV is the correction for the cell's size, mostly for the ions' polarisation beyond it. The motion and its forces are only those within the cell. An atom moves by 1.5 Å or more, even to the nearest copy of the final structure. Any error in HSE06's gap passes into these energies. One pair of parabolas doesn't describe so long a move, so the phonons' energy, the Huang–Rhys factor and the barrier can't be trusted. This isn't the light of a transition within Cr's own d or f shells, which wasn't calculated. This hybrid's light, as it's calculated here, wasn't checked against measurement.", "Where Cr has a partly filled d or f shell, its levels are less sure, since its starting structures and spins come from semilocal functionals, and a hybrid too can misplace such a shell. That near the valence-band top, and at so high a charge, (+2/+1) may not lie in the gap at all, given the error of the correction for the cell's size.", "HSE06 often makes so wide a gap too narrow, by a few tenths of an eV or, in the widest, by over 2 eV, so levels may lie further from one edge or both than is given, and one just inside the true gap may be missed.", "Only the nearest neighbours are listed, so longer bonds may be left out."], "on DD-RSH-CAM": ["Our DFT code then relaxed the perfect cell and ten of the defect's structures in DD-RSH-CAM, on the same lattice. The perfect cell's atoms hardly moved. The valence-band top and the gap of 2.55 eV are DD-RSH-CAM's by our DFT code for the crystal's own cell, whose atoms were relaxed likewise, but on a k-mesh and with its symmetry kept. That hardly changed the gap. DD-RSH-CAM's share of exact exchange falls from 100% at short range to 13% at long range, which is the inverse of the crystal's electronic permittivity, and is half way between at 0.4 Å.", "At each structure's end our DFT code searched for a lower electronic state, with the net spin free. The atoms were held in that search, so it can miss a state that is lower only once they have moved. At a charge of +6 it found a state 0.80 eV lower, with a net moment of 2.0 μB, which isn't counted, since a carrier is in a band or a wide orbital there, which gains too much by exchange with itself in so small a cell. At a charge of −2 it found a state 0.32 eV lower, with a net moment of 4.0 μB, which isn't counted, since a carrier is in a band or a wide orbital there, which gains too much by exchange with itself in so small a cell.", "With r²SCAN, VASP also relaxed the states that are stable or nearly so in a larger supercell, of 96 atoms whose images lie 13.7 Å apart, and corrected them likewise. That changed their energies by −0.18 eV at +3, −0.12 eV at +2, −0.03 eV at +1, +0.06 eV at 0 and +0.08 eV at −1. DD-RSH-CAM wasn't run in that cell, and its energies at those charges are given the same changes. Any other charge takes the change of the nearest one that was repeated.", "Its levels in DD-RSH-CAM aren't settled, since at a charge of 0 a carrier has a wide orbital, which in so small a cell gains up to 0.2 eV too much by exchange with itself.", "Counting from the valence-band top, the study from r²SCAN's energies, in HSE06's gap of 2.4 eV, has (+2/+1) at 0.34 eV; (+1/0) at 2.35 eV. That puts (+2/+1) 2.06 eV and (+1/0) 0.05 eV below HSE06's conduction-band bottom.", "These further numbers aren't settled. By DD-RSH-CAM's own states, at +6, +4, +3, +2, +1, 0, −1 and −2, (+2/+1) lies 0.39 eV above the valence-band top, and (+1/0) lies 0.09 eV below the conduction-band bottom. The energy of so spread an electron depends on the cell. At its one k-point, the perfect crystal's lowest empty level lies 0.43 eV above the conduction-band bottom, and the electron gains up to 0.23 eV by exchange with itself."]}, "run_times": ["HSE06 single point, with a search for lower states, in our DFT code, 2 runs (48 to 49 atoms): 119 to 341 s each on 8 vCPUs (Intel Xeon).", "HSE06 relaxation, with a search for lower states, in our DFT code, 12 runs (48 to 49 atoms): 158 to 1,573 s each on 8 vCPUs (AMD EPYC, Intel Xeon).", "HSE06 band edges of the host in our DFT code, 2 runs (8 atoms): 9 to 11 s each on 16 vCPUs (AMD EPYC).", "HSE06 relaxation of the host's own cell in our DFT code (8 atoms): 13 s on 8 vCPUs (AMD EPYC).", "DD-RSH-CAM single point, with a search for lower states, in our DFT code (48 atoms): 401 s on 8 vCPUs (Intel Xeon).", "DD-RSH-CAM relaxation, with a search for lower states, in our DFT code, 11 runs (48 to 49 atoms): 247 to 3,343 s each on 8 vCPUs (AMD EPYC, Intel Xeon).", "DD-RSH-CAM band edges of the host in our DFT code, 2 runs (8 atoms): 11 to 13 s each on 16 vCPUs (AMD EPYC).", "DD-RSH-CAM relaxation of the host's own cell in our DFT code (8 atoms): 36 s on 8 vCPUs (Intel Xeon).", "HSE06 single point of a reference in our DFT code (2 atoms): 29 s on 8 vCPUs (AMD EPYC).", "r²SCAN single point, with a search for lower states, in our DFT code, 4 runs (48 to 49 atoms): 50 to 64 s each on 8 vCPUs (AMD EPYC, Intel Xeon).", "r²SCAN single point of a reference in our DFT code (2 atoms): 8 s on 8 vCPUs (AMD EPYC)."]}